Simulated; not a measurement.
{"title": "Electromigration barriers: the Al adatom on Al3Y(0001)", "crystal": {"formula": "Al3Y", "structure": "D019", "space group": "P6_3/mmc (194)", "r²SCAN conventional cell's edges in Å, and its angles": [6.299, 6.299, 4.569, 90.0, 90.0, 120.0]}, "face": "An ideal cut, bare and relaxed, with no search for a reconstruction or segregation. It has Al and Y outermost.", "method": "Plane-wave PAW DFT, in a periodic slab of 60 atoms, 9.1 Å thick, with its lowest layers held, about 15 Å of vacuum and a dipole correction, at the perfect crystal's lattice at 0 K, with no spin–orbit coupling or zero-point energy. The learned potential PET-MAD proposed the starting structures, and gives none of the values. Structures and vibrations are r²SCAN's, without spin, with 0.25 eV of Gaussian smearing and k-points about 0.19 Å⁻¹ apart. Energies are single points on an interpolated mesh that is twice as fine, extrapolated from 0.15 eV of smearing to none, each with a search for lower electronic and magnetic states at 0.33 Å⁻¹. PBEsol and RPBE take those structures, scaled to their own volumes of the crystal. The smooth cutoff's middle is 360 eV in r²SCAN and 360 eV in the others.", "lab_check": "This method missed its lab check. The main method differed from 11 measured barriers of a metal's own adatom, on faces of Al, Cu, Ir, Rh and W, by 22% on average (9 too high), and gave no value for 1 more. Our limit for passing is 20%. Vacancies, formation energies and compounds' faces are unchecked.", "our_tests": "In r²SCAN, on pure metals, larger slabs moved 47 defects' easiest barriers on average by 5% of their mean size (0.29 eV at most, and 8 by over 10%), their formation energies by 10% (0.22 eV, and 22), and 39 activation energies by 4% (0.28 eV, and 7). Denser k-points moved barriers and activation energies by under 1% on average, and δD's prefactor by up to twofold. Compounds' faces weren't tested so. A search can miss a lower form or route. ", "about": "As this defect travels it carries 1 Al atom with it. A migration barrier is the highest saddle of the lowest route found on which the defect advances without end, over the lowest form that has the same atoms, which needn't lie on that route. How much it carries depends on its number too, so the activation energy adds its formation energy, with atoms taken from or given to the bulk. That is an effective energy at 300 °C, with the chemical potentials that the bulk's single defects set at the exact composition. δD is its number per area in equilibrium, with its vibrations' entropy, times its diffusion coefficient and an atom's volume, on a terrace with no steps or thermal expansion. Neither δD nor the activation energy is given where it forms for under 0.15 eV in this slab, since a face with so cheap a defect wouldn't stay as it was cut. Rates are from classical harmonic transition-state theory, with the forms in equilibrium with each other, and are poor for barriers under about 0.15 eV. All methods use r²SCAN's vibrations of all the free atoms, in which any mode under 0.6 THz counts as that, but for a saddle's unstable one. Diffusion is that of a walk on the listed hops. A hop with no prefactor of its own takes that of r²SCAN's limiting one, and a form with no vibrations of its own takes the entropy of r²SCAN's lowest. The walk's count of parallel paths can be threefold off. The temperatures stand for a working chip, an accelerated test and the hottest step in making its wiring, at zero pressure. The current's force isn't calculated here. Lengths are in Å, volumes in Å³, charges in e and moments in μB. Directions have three indices. Bader charges are rough, and are left out where the program found their basins unstable.", "search": {"about": "The potential tried the extra atom's hops, alone and in exchange with a neighbour. The defect could have at most two further misplaced atoms or empty sites, within about 5 Å, and no deeper than 1.6 Å. That width left out its displaced neighbours. A second search, from another seed, went on from the first. It sought no saddle over 7 eV. r²SCAN screened the likely hops by single points, and refined the lowest routes by climbing-image elastic bands. Where a route went out and back over one saddle, we then sought a path between that detour's ends, by elastic bands.", "on the potential": {"forms": 5, "elastic bands": 17}, "in r²SCAN": {"single points": 7, "relaxations": 3, "elastic bands": 2}}, "supercell": [[0.0, -10.9106, 0.0], [9.4488, 5.4553, 0.0], [0.0, 0.0, 24.0]], "top layers of the clean face, in r²SCAN": {"Al": {"mean Bader charge": -0.41}, "Y": {"mean Bader charge": 1.42}}, "forms, with energies over each method's lowest": [{"form": 1, "energy, eV": {"r²SCAN": 0.0, "PBEsol": 0.0, "RPBE": 0.0}, "in r²SCAN": {"parts": [{"part": "Al adatom", "height over the top": 1.04, "straight beneath": "Y, 3.3 down", "neighbours": {"Al": "3 at 2.59"}}], "structure": {"elements, in order": "Al18Y6Al28Y9", "positions": [[1.3688, 0.7903, 6.5], [4.9304, 0.7903, 6.5], [3.1496, -7.0358, 6.5], [8.0801, 4.665, 8.7844], [4.5184, -6.2455, 8.7844], [6.2992, 1.5805, 8.7844], [4.5184, -4.665, 6.5], [8.08, -4.665, 6.5], [6.2992, -1.5805, 6.5], [1.7808, -6.2455, 8.7844], [7.668, -0.7903, 8.7844], [0.0, -9.3301, 8.7844], [7.668, 0.7903, 6.5], [1.7808, -4.665, 6.5], [0.0, -1.5805, 6.5], [4.9305, -0.7903, 8.7844], [1.3688, -0.7903, 8.7844], [3.1496, -3.8748, 8.7844], [6.2992, 3.6369, 6.5], [3.1496, 1.8184, 8.7844], [0.0, -7.2737, 6.5], [6.2992, -3.6369, 8.7844], [3.1496, -1.8184, 6.5], [0.0, -3.6369, 8.7844], [1.3428, 0.7795, 11.0379], [4.9531, 0.7726, 11.0382], [3.1533, -7.0076, 11.0381], [8.1229, 4.641, 13.3693], [4.4764, -6.2699, 13.3703], [6.2995, 1.6093, 13.3879], [1.6541, 0.8833, 15.6792], [4.7069, 0.9889, 15.6791], [3.0898, -7.3297, 15.6796], [4.5391, -4.653, 11.09], [8.0594, -4.653, 11.0901], [6.2993, -1.6047, 11.0902], [1.7558, -6.2599, 13.388], [7.668, -0.7418, 13.3699], [0.0423, -9.3549, 13.3692], [4.2079, -4.8453, 15.7336], [8.3913, -4.8445, 15.7336], [6.3, -1.2225, 15.7342], [7.6456, 0.7727, 11.038], [1.8071, -4.6759, 11.0383], [-0.0036, -1.5525, 11.0378], [4.9312, -0.742, 13.37], [1.3948, -0.8052, 13.3881], [3.1077, -3.8996, 13.37], [7.8926, 0.9887, 15.6793], [1.4965, -4.5709, 15.6792], [0.062, -1.8741, 15.679], [6.3004, 7.2725, 16.6695], [6.2992, 3.6373, 11.0776], [3.1499, 1.8185, 13.1622], [6.3007, 3.7495, 15.6166], [-0.0003, -7.2739, 11.0774], [6.2999, -3.6373, 13.3996], [-0.0975, -7.3307, 15.6158], [3.1502, -1.8188, 11.0777], [0.0, -3.6371, 13.1619], [3.249, -1.8763, 15.6171]]}}}], "hops, with energies likewise": [{"hop": 1, "from form": 1, "to form": 1, "moves": ["Al goes 2.12 Å, from Al's site to Al's site", "Al goes 2.02 Å, from off the sites to Al's site", "Al goes 2.02 Å, from Al's site to off the sites"], "saddle, eV": {"r²SCAN": 0.3, "PBEsol": 0.31, "RPBE": 0.28}, "r²SCAN Vineyard prefactor from form 1, THz": 9.0}], "directions": {"in any direction": {"the hops in one period of r²SCAN's route, each in some orientation and sense": [1], "limiting hop": {"r²SCAN": 1, "PBEsol": 1, "RPBE": 1}, "migration barrier, eV": {"r²SCAN": 0.3, "PBEsol": 0.31, "RPBE": 0.28, "spread": "0.03 eV, or 9% of their mean size"}, "rates": {"r²SCAN unstable mode, i THz": 0.8, "r²SCAN Vineyard prefactor from form 1, in the fixed cell, THz": 9.0, "modes too soft to be harmonic, which count as 0.6 THz, with a slightly unstable one negative": [0.4], "log10 of the passages over one such saddle each way, per second, over the number of defects in the lowest form": {"100 °C": {"r²SCAN": 8.9, "PBEsol": 8.7, "RPBE": 9.1, "spread": 0.4}, "300 °C": {"r²SCAN": 10.3, "PBEsol": 10.2, "RPBE": 10.5, "spread": 0.3}, "400 °C": {"r²SCAN": 10.7, "PBEsol": 10.6, "RPBE": 10.8, "spread": 0.2}}}, "log10 of the defect's own diffusion coefficient at 300 °C, in cm²/s": {"r²SCAN": -3.9, "PBEsol": -4.0, "RPBE": -3.8}, "limiting saddle, in r²SCAN": {"moving atoms": [{"element": "Al", "off the straight line": 0.51, "neighbours": {"Al": "1 at 2.68, 2 at 2.69, 1 at 2.81, 2 at 2.88"}, "Bader charge": 0.07}, {"element": "Al", "off the straight line": 0.13, "neighbours": {"Al": "3 at 2.70", "Y": "1 at 3.17, 2 at 3.23"}, "Bader charge": -0.47}, {"element": "Al", "off the straight line": 0.13, "neighbours": {"Al": "3 at 2.70", "Y": "1 at 3.17, 2 at 3.23"}, "Bader charge": -0.47}], "structure": {"elements, in order": "Al18Y6Al28Y9", "positions": [[1.3688, 0.7903, 6.5], [4.9304, 0.7903, 6.5], [3.1496, -7.0358, 6.5], [8.0801, 4.665, 8.7844], [4.5184, -6.2455, 8.7844], [6.2992, 1.5805, 8.7844], [4.5184, -4.665, 6.5], [8.08, -4.665, 6.5], [6.2992, -1.5805, 6.5], [1.7808, -6.2455, 8.7844], [7.668, -0.7903, 8.7844], [0.0, -9.3301, 8.7844], [7.668, 0.7903, 6.5], [1.7808, -4.665, 6.5], [0.0, -1.5805, 6.5], [4.9305, -0.7903, 8.7844], [1.3688, -0.7903, 8.7844], [3.1496, -3.8748, 8.7844], [6.2992, 3.6369, 6.5], [3.1496, 1.8184, 8.7844], [0.0, -7.2737, 6.5], [6.2992, -3.6369, 8.7844], [3.1496, -1.8184, 6.5], [0.0, -3.6369, 8.7844], [1.3498, 0.7837, 11.0519], [4.9494, 0.7838, 11.0519], [3.1497, -7.0181, 11.0574], [8.0699, 4.6768, 13.3847], [4.491, -6.2478, 13.3544], [6.2881, 1.5937, 13.381], [1.4354, 0.8345, 15.6953], [4.8637, 0.8345, 15.695], [3.1496, -8.0035, 16.128], [4.5088, -4.6722, 11.0588], [8.0826, -4.6707, 11.0636], [6.3004, -1.5737, 11.0615], [1.8082, -6.248, 13.3543], [7.6782, -0.7785, 13.3847], [0.0111, -9.3169, 13.381], [3.1493, -5.3502, 15.7389], [8.0564, -4.6302, 15.7054], [6.2964, -1.6016, 15.7054], [7.6656, 0.7846, 11.0637], [1.7904, -4.6723, 11.0588], [-0.0013, -1.5736, 11.0615], [4.9323, -0.7989, 13.3817], [1.3668, -0.7989, 13.3817], [3.1497, -3.8986, 13.3308], [7.6915, 0.8248, 15.7052], [0.8259, -4.0981, 16.2829], [0.0027, -1.6015, 15.7058], [5.4729, 6.8124, 16.2823], [6.3036, 3.635, 11.0752], [3.1495, 1.7851, 13.217], [6.1882, 3.7233, 15.6309], [-0.0044, -7.2757, 11.0752], [6.3141, -3.6267, 13.2576], [0.1111, -7.1875, 15.6309], [3.1495, -1.8111, 11.0783], [-0.0147, -3.6265, 13.2578], [3.1495, -1.957, 15.6286]]}}}}, "for reference, copper's adatom on (111), calculated alike": {"migration barrier, eV": {"r²SCAN": 0.05, "PBEsol": 0.05, "RPBE": 0.05}, "activation energy, with its formation, eV": {"r²SCAN": 0.94, "PBEsol": 0.99, "RPBE": 0.75}}, "doubts": ["Some of these results are doubtful; see the notes after them."], "notes_on_the_results": {"doubts": ["In r²SCAN the Al adatom on (0001) forms for under 0.15 eV, so in equilibrium this face wouldn't stay as it was cut."]}, "run_times": ["r²SCAN relaxation of the crystal, and its stresses in each functional, in the DFT code (8 atoms): 59 s on 16 vCPUs (AMD EPYC).", "r²SCAN relaxation of the clean face in the DFT code (20 atoms): 19 s on 16 vCPUs (Intel Xeon).", "r²SCAN relaxation, 3 runs (60 to 61 atoms): 14 to 23 s each on 16 vCPUs (AMD EPYC).", "r²SCAN single point, with a search for lower electronic states, in the DFT code, 2 runs (60 to 61 atoms): 270 to 531 s each on 16 vCPUs (Intel Xeon).", "PBEsol single point, with a search for lower electronic states, in the DFT code (60 atoms): 79 s on 16 vCPUs (Intel Xeon).", "RPBE single point, with a search for lower electronic states, in the DFT code, 2 runs (60 to 61 atoms): 33 to 76 s each on 16 vCPUs (AMD EPYC 9R45, Intel Xeon).", "r²SCAN vibrations in the DFT code, 2 runs (60 to 61 atoms): 199 to 498 s each on 16 vCPUs (AMD EPYC).", "search for forms and paths on a learned potential, 2 runs (61 atoms): 81 to 95 s each on 16 vCPUs (Intel Xeon).", "r²SCAN single points on proposed structures in the DFT code (61 atoms): 246 s on 16 vCPUs (Intel Xeon).", "r²SCAN climbing-image elastic band in the DFT code (61 atoms): 264 s on 16 vCPUs (Intel Xeon).", "r²SCAN relaxation (61 atoms): 10 s on one H100.", "PBEsol single point, with a search for lower electronic states, in the DFT code, 4 runs (61 atoms): 11 to 28 s each on one H100.", "r²SCAN single point, with a search for lower electronic states, in the DFT code, 3 runs (61 atoms): 15 to 21 s each on one H100.", "RPBE single point, with a search for lower electronic states, in the DFT code, 3 runs (61 atoms): 12 to 15 s each on one H100.", "r²SCAN vibrations in the DFT code (61 atoms): 33 s on one H100.", "r²SCAN single points on proposed structures in the DFT code (61 atoms): 8 s on one H100.", "r²SCAN climbing-image elastic band in the DFT code (61 atoms): 23 s on one H100.", "r²SCAN vibrations, for some of the atoms, in the DFT code, 2 runs (61 atoms): 40 to 41 s each on one H100."]}